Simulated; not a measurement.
{"formula": "SrYF5", "space_group": "C2/c", "property": "effective masses", "method": {"name": "r²SCAN without spin–orbit coupling or phonons, as the bare bands' conductivity masses, averaged over each edge's carriers at 300 K", "program": "The DFT code and BoltzTraP2 26.3.1", "known_error": "We have no test on bands as narrow as its holes', whose masses depend strongly on the functional, and whose real carriers often hop as small polarons, while in our tests the electrons' masses of 12 semiconductors were 8% off HSE06's."}, "notes": ["A carrier's mass is the harmonic mean over directions.", "The distance to the next band is the least at one k-point, among the states within 0.1 eV of the edge.", "The remaining notes are on the crystal's structure and ground state.", "The gap of a halide in r²SCAN is typically 25 to 35% too narrow, by our tests."], "structure": {"cell": {"a": 4.289, "b": 15.66, "c": 5.673, "beta": 93.2}, "sites": [["Sr", "4e", 0, 0.1766, 0.25], ["Y", "4e", 0, 0.4239, 0.25], ["F", "4e", 0, 0.8757, 0.25], ["F", "8f", 0.0081, 0.3106, 0.0007], ["F", "8f", 0.2354, 0.4617, 0.6028]], "relaxed_in": "r²SCAN", "starting_structure": "a calculated one, made by putting other elements into a structure from the Materials Project or the Crystallography Open Database and relaxing it with the learned potential PET-OMat"}, "values": {"electron_mass_mₑ": 1.3, "electron_masses_by_direction_mₑ": {"at 2° from the normal to the bc plane": 1.0, "along b": 1.1, "at 2° from c": 2.1}, "electron_density_of_states_mass_mₑ": 1.2, "effective_density_of_conduction_states_at_300_K_per_cm3": 3.1e+19, "conduction_bottom_at": "Γ", "distance_to_the_next_conduction_band_eV": 0.25, "hole_mass_mₑ": 4.3, "hole_masses_by_direction_mₑ": {"at 23° from a": 2.3, "at 12° from [101]": 6.3, "along b": 9.9}, "hole_density_of_states_mass_mₑ": 3.9, "effective_density_of_valence_states_at_300_K_per_cm3": 2e+20, "valence_top_at": "Γ", "distance_to_the_next_valence_band_eV": 0.16}, "ground_state": {"method": "r²SCAN", "program": "dft", "energy_above_hull_meV_per_atom": 16, "magnetic_order": "none"}, "run_times": {"this_property": ["r²SCAN single point with band energies, 5 runs (14 atoms, 48 k-points): from 9 s (bands at 94 k-points) to 19 s (bands at 320 k-points) on 16 vCPUs (AMD EPYC), summing to 60 s.", "BoltzTraP2, band interpolation and Boltzmann transport (14 atoms, 8 bands, 477 irreducible k-points): 9 s on 4 vCPUs (AMD EPYC).", "Together these used 17 vCPU-minutes."]}}